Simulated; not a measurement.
{"formula": "Na6BeS4", "space_group": "P6_3mc", "property": "spin–orbit splittings at the band edges", "method": {"name": "r²SCAN with spin–orbit coupling", "program": "dft", "known_error": "In our tests on 11 semiconductors with no atom heavier than tellurium, r²SCAN's split-off energies were typically 5% under the measured ones (in Carrier and Wei, arXiv:cond-mat/0403409), while its gaps are usually too narrow, and its spin splittings have had only one test against measurement (Sakano et al., arXiv:1205.3005)."}, "notes": ["The bands, and so the gap, were made self-consistent with spin–orbit coupling, with no atom moved.", "The remaining notes are on the crystal's structure and ground state.", "The gap in r²SCAN is typically 20 to 30% too narrow, by our tests."], "values": {"r²SCAN_gap_without_the_coupling_eV": 3.0, "r²SCAN_gap_with_the_coupling_eV": 2.99, "valence_top_at": "Γ", "conduction_bottom_at": "Γ", "valence_spin_splitting_meV": 0, "valence_spin_splitting_coefficient_α_eV_Å": "under 0.05", "conduction_spin_splitting_meV": 0, "conduction_spin_splitting_coefficient_α_eV_Å": "under 0.05"}, "structure": {"cell": {"a": 8.688, "c": 6.775}, "sites": [["Na", "6c", 0.147, 0.853, 0], ["Na", "6c", 0.4718, 0.5282, 0.3176], ["Be", "2b", "1/3", "2/3", 0.7082], ["S", "2b", "1/3", "2/3", 0.0288], ["S", "6c", 0.1956, 0.8044, 0.6052]], "relaxed_in": "r²SCAN", "starting_structure": "a guess, made by putting other elements into another crystal's structure, and relaxing or resizing it with learned potentials"}, "ground_state": {"method": "r²SCAN", "program": "dft", "energy_above_hull_meV_per_atom": 5, "magnetic_order": "none"}, "notes_on_the_results": {"notes": ["Without the coupling, neither edge is a threefold level that lies clear of the other bands, so no split-off energy is given.", "Spins at the valence edge: the band's two branches lie within 1 meV of each other. Near Γ they have no splitting that is linear in k, or one with a coefficient under 0.05 eV Å.", "Spins at the conduction edge: the band's two branches lie within 1 meV of each other. Near Γ they have no splitting that is linear in k, or one with a coefficient under 0.05 eV Å."]}, "run_times": {"this_property": ["r²SCAN+SOC single point with band energies (22 atoms, 36 k-points, with a search for the band edges over many further k-points): 58 s on 16 vCPUs (Intel Xeon)."]}}